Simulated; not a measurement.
{"formula": "C4H8Cl2GeO2", "space_group": "C2/c", "property": "effective masses", "method": {"name": "r²SCAN+rVV10 without spin–orbit coupling or phonons, as the bare bands' conductivity masses, averaged over each edge's carriers at 300 K", "program": "The DFT code and BoltzTraP2 26.3.1", "known_error": "In our tests against HSE06 with spin–orbit coupling, r²SCAN's mean masses were 8% off for the electrons of 12 semiconductors and 13% off for the holes of nine, which were mostly too light."}, "notes": ["A carrier's mass is the harmonic mean over directions.", "The distance to the next band is the least at one k-point, among the states within 0.1 eV of the edge.", "Coordinates of k are in the reciprocal axes of the conventional cell.", "The remaining notes are on the crystal's structure and ground state.", "The gap in r²SCAN+rVV10 is typically 20 to 30% too narrow, by our tests."], "structure": {"cell": {"a": 7.521, "b": 11.63, "c": 8.576, "beta": 96.42}, "sites": [["Ge", "4e", 0, 0.0234, 0.25], ["H", "8f", 0.1211, 0.3599, 0.9066], ["H", "8f", 0.1205, 0.4313, 0.4075], ["H", "8f", 0.1636, 0.2899, 0.7294], ["H", "8f", 0.1636, 0.3603, 0.2314], ["C", "8f", 0.0984, 0.3631, 0.7784], ["C", "8f", 0.0984, 0.434, 0.2791], ["O", "8f", 0.1817, 0.4645, 0.7239], ["Cl", "8f", 0.0173, 0.1592, 0.4465]], "relaxed_in": "r²SCAN+rVV10", "starting_structure": "a measured one from the Crystallography Open Database"}, "values": {"electron_mass_mₑ": 1.3, "electron_masses_by_direction_mₑ": {"at 3° from a": 0.58, "at 3° from the normal to the ab plane": 3.4, "along b": 4.5}, "electron_density_of_states_mass_mₑ": 2.9, "effective_density_of_conduction_states_at_300_K_per_cm3": 1.3e+20, "conduction_bottom_at": "near k = (0.49, 0, 0.17)", "distance_to_the_next_conduction_band_eV": 0.08, "hole_mass_mₑ": 2.2, "hole_masses_by_direction_mₑ": {"at 18° from [10−1]": 1.5, "at 11° from [101]": 1.8, "along b": 8.1}, "hole_density_of_states_mass_mₑ": 3.7, "effective_density_of_valence_states_at_300_K_per_cm3": 1.8e+20, "valence_top_at": "near k = (0.01, 1, 0.46)", "distance_to_the_next_valence_band_eV": 0.0}, "ground_state": {"method": "r²SCAN+rVV10", "program": "dft", "energy_above_hull_meV_per_atom": 179, "magnetic_order": "none"}, "run_times": {"this_property": ["r²SCAN+rVV10 single point with band energies, 6 runs (34 atoms, 24 k-points): from 5 s (bands at 2 k-points) to 27 s (bands at 287 k-points) on 16 vCPUs (AMD EPYC), summing to 97 s.", "BoltzTraP2, band interpolation and Boltzmann transport (34 atoms, 5 bands, 565 irreducible k-points): 5 s on 4 vCPUs (Intel Xeon).", "Together these used 26 vCPU-minutes."]}}